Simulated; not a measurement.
{"formula": "C30H44S4", "space_group": "P-1", "property": "Bader charges", "method": {"name": "r²SCAN+rVV10, with Bader's analysis of the density", "program": "our DFT code", "known_error": "In our tests on over 100 crystals, our DFT code's and VASP's mean charges of an element differed by 0.01 e in the median, and by about 0.3 e at most, in perchlorates, where our DFT code's match a calculation with all the electrons."}, "notes": ["Sites are numbered by element in the order of the structure's list, and are given only where an element's atoms differ by 0.05 e or more.", "A Bader charge is not an oxidation state: in a salt it's usually smaller, and in an alloy it also counts how the atoms share the space.", "Our own script averages the atoms' charges, and gives any maximum of the density on a bond between two like atoms of a non-metal or metalloid to those atoms.", "The remaining notes are on the crystal's structure and ground state.", "In a crystal of molecules, the gap in r²SCAN+rVV10 was typically 35 to 45% narrower than by G₀W₀ in our tests."], "values": {"mean_charges_e": {"C": -0.03, "H": 0.0, "S": 0.27}, "charges_of_unlike_sites_e": {"C1": -0.25, "C2": 0.05, "C3": 0.03, "C4": 0.03, "C5": 0.03, "C6": 0.03, "C7": -0.19, "C8": 0.04, "C9": 0.03, "C10": -0.19, "C11": 0.03, "C12": 0.03, "C13": -0.01, "C14": 0.03, "C15": -0.16, "H1": 0.02, "H2": 0.03, "H3": -0.03, "H4": -0.01, "H5": -0.01, "H6": 0.11, "H7": 0.0, "H8": -0.02, "H9": -0.02, "H10": -0.01, "H11": -0.02, "H12": -0.01, "H13": -0.01, "H14": 0.0, "H15": -0.01, "H16": -0.01, "H17": 0.0, "H18": -0.02, "H19": 0.0, "H20": -0.02, "H21": 0.0, "H22": -0.01}, "mean_basin_volumes_Å3": {"C": 8.9, "H": 6.8, "S": 25.3}}, "structure": {"cell": {"a": 8.284, "b": 8.941, "c": 10.487, "alpha": 112.02, "beta": 92.75, "gamma": 107.45}, "sites": [["C", "2i", 0.0249, 0.2903, 0.1048], ["C", "2i", 0.0369, 0.8423, 0.8546], ["C", "2i", 0.0501, 0.7419, 0.392], ["C", "2i", 0.0645, 0.0996, 0.2274], ["C", "2i", 0.1387, 0.3706, 0.6455], ["C", "2i", 0.1609, 0.6898, 0.4757], ["C", "2i", 0.2175, 0.921, 0.902], ["C", "2i", 0.2475, 0.3222, 0.7339], ["C", "2i", 0.2554, 0.2041, 0.2711], ["C", "2i", 0.2896, 0.8487, 0.9761], ["C", "2i", 0.3501, 0.8016, 0.5146], ["C", "2i", 0.3542, 0.1423, 0.3552], ["C", "2i", 0.4345, 0.4406, 0.778], ["C", "2i", 0.4557, 0.749, 0.6017], ["C", "2i", 0.4692, 0.9322, 0.0204], ["H", "2i", 0.0079, 0.1015, 0.3204], ["H", "2i", 0.0463, 0.9641, 0.1651], ["H", "2i", 0.0625, 0.8768, 0.4511], ["H", "2i", 0.0993, 0.7366, 0.2956], ["H", "2i", 0.111, 0.6927, 0.5714], ["H", "2i", 0.1565, 0.3745, 0.1244], ["H", "2i", 0.15, 0.5053, 0.7019], ["H", "2i", 0.1482, 0.5553, 0.4152], ["H", "2i", 0.1902, 0.3632, 0.5497], ["H", "2i", 0.1914, 0.3243, 0.827], ["H", "2i", 0.2401, 0.1889, 0.6752], ["H", "2i", 0.2726, 0.3393, 0.3333], ["H", "2i", 0.2984, 0.1449, 0.4484], ["H", "2i", 0.3116, 0.2005, 0.178], ["H", "2i", 0.3392, 0.0076, 0.2934], ["H", "2i", 0.3627, 0.9365, 0.5729], ["H", "2i", 0.4008, 0.7539, 0.6958], ["H", "2i", 0.4025, 0.7954, 0.4192], ["H", "2i", 0.4438, 0.5734, 0.839], ["H", "2i", 0.4422, 0.6137, 0.5432], ["H", "2i", 0.4938, 0.438, 0.6867], ["H", "2i", 0.4889, 0.5952, 0.158], ["S", "2i", 0.1328, 0.6816, 0.9895], ["S", "2i", 0.3694, 0.0937, 0.8878]], "relaxed_in": "r²SCAN+rVV10", "starting_structure": "a measured one from the Crystallography Open Database"}, "ground_state": {"method": "r²SCAN+rVV10", "program": "our DFT code", "energy_above_hull_meV_per_atom": 77, "magnetic_order": "none"}, "run_times": {"this_property": ["Our DFT code, r²SCAN+rVV10 single point with Bader charges (78 atoms, 72 k-points): 47 s on 16 vCPUs (AMD EPYC)."]}}